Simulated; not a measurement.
{"material": "AgSbO₃/LaGaO₃ on LaGaO₃(001)", "family": "junctions of perovskite oxides", "design": {"substrate": "LaGaO3", "face": "001", "first": "AgSbO3", "second": "LaGaO3"}, "junction": "AgSbO₃/LaGaO₃ on LaGaO₃(001)", "structure": "perovskite", "substrate": "LaGaO₃", "face": "(001)", "method": {"program": "dft", "version": "0.2.0 for most permittivities and relaxations of superlattices", "settings": "PAW at 520 eV. Each layer is relaxed in r²SCAN as a strained bulk crystal. Its band edges are those of a dielectric-dependent hybrid, which is PBE0 with its share of exact exchange set once to the inverse of the layer's electronic permittivity in r²SCAN. r²SCAN adds the shifts from a finer k-mesh and from spin–orbit coupling. The potentials at the atoms of an r²SCAN superlattice line up the two layers, whose middles are held while the interfaces relax, and the barriers are the mean of its two interfaces'."}, "check_against_measurements": {"summary": "The barrier for holes was compared with five measured junctions (Schafranek et al., 2011; Treske et al., 2015; Baniecki et al., 2017; Kim et al., 2019; Hoffmann et al., 2026), which are too few for a verdict. Two of the five are photoemission values that their authors think 0.3 and 0.4 eV too small, and two more junctions were left out since laboratories disagree. Its mean error was 0.58 eV in a value, more than the measured values' mean size of 0.34 eV, and 0.43 eV in a change between two junctions, which beats predicting no change (0.73 eV) only through one of the five. Two barriers calculated as 1.1 eV were measured as 0.16 and 0.30 eV, and one calculated as −0.54 eV as 0.15 eV. HSE06, which hadn't been chosen beforehand, did better on the same five, with 0.37 eV in a value and 0.16 eV in a change. The barrier for electrons did worse than predicting no change, with a mean error of 1.2 eV on six junctions, whose values were derived from valence offsets and gaps, or from tunnelling fits that their authors call underestimates (Kim et al., 2017 and 2019; Cho et al., 2021). Alloys and the gaps are unchecked.", "properties": {"barrier for holes": {"bar": "missed, with too few cases, an error in a change of 0.43 eV, against a bar of 0.35 and 0.73 for predicting no change, and an error in a value of 0.58 eV, against a bar of 0.17", "least_change_taken_as_resolved": "0.75 eV"}}, "failed": {"barrier for electrons": "an error in a change of 0.83 eV, against a bar of 0.13 and 0.27 for predicting no change"}}, "warnings": "An alloy is one small ordered cell, the interfaces are undoped, and the atoms don't vibrate. Whether a layer could be grown, or would relax its strain, separate or take another structure, is untested. Each bulk layer keeps a centre of inversion, so a ferroelectric is calculated unpolarised. The superlattice's free planes can polarise. In five junctions with a titanate, barring their moves in the plane changed the r²SCAN line-up by up to 0.05 eV. Relaxed in the DFT code's r²SCAN, eleven alloys' lattice constants lay from 0.1% below to 0.8% above the interpolated ones, so an alloy's strains can be out by that much. Two B cations in equal amounts are in rock-salt order, whose gap may be far from a random alloy's. The layers share an AO plane at one interface and a BO₂ plane at the other, and the barriers are the mean of the two. Those planes leave no charge even where the cations' valences differ, so any electron gas is left out.", "definitions": "The barrier for electrons is the second layer's conduction edge less the first's, and that for holes is the first's valence edge less the second's. Of the four methods, the last is the result, and the only one that the check against measurements speaks of. The substrate only sets the lattice in the plane. Strain is positive under tension, against a lattice that in an alloy is interpolated linearly between calculated ones.", "barriers_from_the_first_layer_into_the_second_eV": {"r²SCAN": {"electrons": 3.63, "holes": 0.565}, "HSE06": {"electrons": 3.979, "holes": 0.385}, "dielectric-dependent hybrid": {"electrons": 4.001, "holes": 0.735}, "that hybrid with spin–orbit coupling": {"electrons": 3.997, "holes": 0.796}}, "calculated_alignment": "straddling (type I)", "layers": [{"material": "AgSbO₃", "is_an_ordered_model_of_an_alloy": false, "strains_along_the_cell_vectors_in_the_plane_percent": [-0.22, -0.22], "principal_strains_in_the_plane_percent": [-0.22, -0.22], "strain_along_the_growth_percent": 0.18, "mean_bonds_A": {"Sb–O": 1.997}, "mean_B_O_B_angles_degrees": {"in the plane": 154.8, "across the plane": 155.9}, "electronic_permittivity_r2scan": 5.97, "share_of_exact_exchange": 0.167, "orbitals_of_the_edges_r2scan": {"valence": {"O 2s": 0.007, "O 2p": 0.342, "Sb 5p": 0.005, "Ag 4d": 0.643}, "conduction": {"O 2s": 0.178, "O 2p": 0.36, "Sb 5s": 0.216, "Ag 5s": 0.159, "Ag 4d": 0.086}}, "gap_eV": {"r²SCAN": 0.207, "HSE06": 1.071, "dielectric-dependent hybrid": 1.085, "that hybrid with spin–orbit coupling": 1.029}, "structure_before_relaxing_A": {"symbols": ["O", "O", "O", "O", "O", "O", "O", "O", "O", "O", "O", "O", "Sb", "Sb", "Sb", "Sb", "Ag", "Ag", "Ag", "Ag"], "cell": [[5.509, 0.0, 0.0], [0.0, 5.509, 0.0], [0.0, 0.0, 7.8182]], "positions": [[1.239525, 1.514975, -0.195452], [3.994025, 1.239525, 0.195452], [1.514975, 4.269475, -0.195452], [4.269475, 3.994025, 0.195452], [0.275454, 0.0, 1.95455], [2.479046, 2.7545, 1.95455], [1.514975, 1.239525, 4.104552], [4.269475, 1.514975, 3.713648], [1.239525, 3.994025, 4.104552], [3.994025, 4.269475, 3.713648], [-0.275454, 0.0, 5.86365], [3.029954, 2.7545, 5.86365], [0.0, 0.0, 0.0], [2.7545, 2.7545, 0.0], [0.0, 0.0, 3.9091], [2.7545, 2.7545, 3.9091], [2.7545, 0.0, 1.95455], [0.0, 2.7545, 1.95455], [2.7545, 0.0, 5.86365], [0.0, 2.7545, 5.86365]]}, "structure_after_relaxing_A": {"symbols": ["O", "O", "O", "O", "O", "O", "O", "O", "O", "O", "O", "O", "Sb", "Sb", "Sb", "Sb", "Ag", "Ag", "Ag", "Ag"], "cell": [[5.509, 0.0, 0.0], [0.0, 5.509, 0.0], [0.0, 0.035794, 7.821894]], "positions": [[1.151291, 1.638482, 7.526326], [3.905791, 1.151812, 0.295567], [1.603209, 4.392982, 7.526326], [4.357709, 3.906312, 0.295567], [0.417976, 0.008948, 1.955473], [2.336524, 2.763448, 1.955473], [1.603209, 1.169709, 4.206514], [4.357709, 1.620585, 3.61538], [1.151291, 3.924209, 4.206514], [3.905791, 4.375085, 3.61538], [5.091024, 0.026845, 5.86642], [3.172476, 2.781345, 5.86642], [0.0, 0.0, 0.0], [2.7545, 2.7545, 0.0], [0.0, 0.017897, 3.910947], [2.7545, 2.772397, 3.910947], [2.750018, 0.008948, 1.955473], [0.004482, 2.763448, 1.955473], [2.758982, 0.026845, 5.86642], [-0.004482, 2.781345, 5.86642]]}}, {"material": "LaGaO₃", "is_an_ordered_model_of_an_alloy": false, "strains_along_the_cell_vectors_in_the_plane_percent": [0.0, 0.0], "principal_strains_in_the_plane_percent": [0.0, 0.0], "strain_along_the_growth_percent": -0.03, "mean_bonds_A": {"Ga–O": 1.98}, "mean_B_O_B_angles_degrees": {"in the plane": 159.9, "across the plane": 157.8}, "electronic_permittivity_r2scan": 4.63, "share_of_exact_exchange": 0.216, "orbitals_of_the_edges_r2scan": {"valence": {"O 2p": 0.931, "La 5p": 0.015, "La 5d": 0.041, "La 4f": 0.008}, "conduction": {"O 2s": 0.252, "O 2p": 0.09, "Ga 4s": 0.513, "La 5s": 0.013, "La 6s": 0.073, "La 5d": 0.049, "La 4f": 0.009}}, "gap_eV": {"r²SCAN": 4.402, "HSE06": 5.435, "dielectric-dependent hybrid": 5.822, "that hybrid with spin–orbit coupling": 5.822}, "structure_before_relaxing_A": {"symbols": ["O", "O", "O", "O", "O", "O", "O", "O", "O", "O", "O", "O", "Ga", "Ga", "Ga", "Ga", "La", "La", "La", "La"], "cell": [[5.509, 0.0, 0.0], [0.0, 5.509, 0.0], [0.0, 0.0, 7.79]], "positions": [[1.239525, 1.514975, -0.194773], [3.994025, 1.239525, 0.194773], [1.514975, 4.269475, -0.194773], [4.269475, 3.994025, 0.194773], [0.275418, 0.0, 1.9475], [2.479082, 2.7545, 1.9475], [1.239525, 1.514975, 4.089773], [3.994025, 1.239525, 3.700227], [1.514975, 4.269475, 4.089773], [4.269475, 3.994025, 3.700227], [-0.275418, 0.0, 5.8425], [3.029918, 2.7545, 5.8425], [0.0, 0.0, 0.0], [2.7545, 2.7545, 0.0], [0.0, 0.0, 3.895], [2.7545, 2.7545, 3.895], [2.7545, 0.0, 1.9475], [0.0, 2.7545, 1.9475], [2.7545, 0.0, 5.8425], [0.0, 2.7545, 5.8425]]}, "structure_after_relaxing_A": {"symbols": ["O", "O", "O", "O", "O", "O", "O", "O", "O", "O", "O", "O", "Ga", "Ga", "Ga", "Ga", "La", "La", "La", "La"], "cell": [[5.509, 0.0, 0.0], [0.0, 5.509, 0.0], [0.0, 0.0, 7.788001]], "positions": [[1.243878, 1.513764, 7.500747], [3.998378, 1.240736, 0.287254], [1.510622, 4.268264, 7.500747], [4.265122, 3.995236, 0.287254], [0.379071, 0.049131, 1.947], [2.375429, 2.803631, 1.947], [1.243878, 1.513764, 4.181254], [3.998378, 1.240736, 3.606747], [1.510622, 4.268264, 4.181254], [4.265122, 3.995236, 3.606747], [5.129929, -0.049131, 5.841001], [3.133571, 2.705369, 5.841001], [0.0, 0.0, 0.0], [2.7545, 2.7545, 0.0], [0.0, 0.0, 3.894], [2.7545, 2.7545, 3.894], [2.785178, -0.117727, 1.947], [-0.030678, 2.636773, 1.947], [2.723822, 0.117727, 5.841001], [0.030678, 2.872227, 5.841001]]}}], "superlattice": {"thicknesses_A": {"AgSbO₃": 21.5, "LaGaO₃": 25.3}, "atoms_held": [1, 3, 6, 8, 11, 14, 17, 20, 23, 26, 29, 31, 34, 36, 39, 42, 45, 48, 51, 53, 56, 59, 63, 66, 70, 73, 76, 79, 82, 85, 89, 92, 95, 98, 102, 105, 108, 111, 115, 118], "structure_before_relaxing_A": {"symbols": ["O", "O", "O", "O", "O", "O", "O", "O", "O", "O", "O", "O", "O", "O", "O", "O", "O", "O", "O", "O", "O", "O", "O", "O", "O", "O", "O", "O", "O", "O", "O", "O", "O", "Sb", "Sb", "Sb", "Sb", "Sb", "Sb", "Sb", "Sb", "Sb", "Sb", "Sb", "Ag", "Ag", "Ag", "Ag", "Ag", "Ag", "Ag", "Ag", "Ag", "Ag", "Ag", "O", "O", "O", "O", "O", "O", "O", "O", "O", "O", "O", "O", "O", "O", "O", "O", "O", "O", "O", "O", "O", "O", "O", "O", "O", "O", "O", "O", "O", "O", "O", "O", "O", "O", "O", "O", "O", "O", "O", "Ga", "Ga", "Ga", "Ga", "Ga", "Ga", "Ga", "Ga", "Ga", "Ga", "Ga", "Ga", "Ga", "La", "La", "La", "La", "La", "La", "La", "La", "La", "La", "La", "La", "La"], "cell": [[5.509, 0.0, 0.0], [0.0, 5.509, 0.0], [0.0, 0.098434, 46.821212]], "positions": [[1.151291, 1.701122, 46.525644], [1.151291, 1.638482, 7.526326], [1.151291, 1.674276, 15.34822], [3.905791, 1.187606, 8.117461], [3.905791, 1.2234, 15.939355], [1.603209, 4.455622, 46.525644], [1.603209, 4.392982, 7.526326], [1.603209, 4.428776, 15.34822], [4.357709, 3.942106, 8.117461], [4.357709, 3.9779, 15.939355], [0.417976, 0.008948, 1.955473], [0.417976, 0.044742, 9.777367], [0.417976, 0.080536, 17.599261], [2.336524, 2.763448, 1.955473], [2.336524, 2.799242, 9.777367], [2.336524, 2.835036, 17.599261], [1.603209, 1.169709, 4.206514], [1.603209, 1.205503, 12.028408], [1.603209, 1.241297, 19.850302], [4.357709, 1.620585, 3.61538], [4.357709, 1.656379, 11.437274], [4.357709, 1.692173, 19.259168], [1.151291, 3.924209, 4.206514], [1.151291, 3.960003, 12.028408], [1.151291, 3.995797, 19.850302], [3.905791, 4.375085, 3.61538], [3.905791, 4.410879, 11.437274], [3.905791, 4.446673, 19.259168], [5.091024, 0.026845, 5.86642], [5.091024, 0.062639, 13.688314], [3.172476, 2.781345, 5.86642], [3.172476, 2.817139, 13.688314], [3.172476, 2.852933, 21.510208], [0.0, 0.0, 0.0], [0.0, 0.035794, 7.821894], [0.0, 0.071588, 15.643788], [2.7545, 2.790294, 7.821894], [2.7545, 2.826088, 15.643788], [0.0, 0.017897, 3.910947], [0.0, 0.053691, 11.732841], [0.0, 0.089485, 19.554735], [2.7545, 2.772397, 3.910947], [2.7545, 2.808191, 11.732841], [2.7545, 2.843985, 19.554735], [2.750018, 0.008948, 1.955473], [2.750018, 0.044742, 9.777367], [2.750018, 0.080536, 17.599261], [0.004482, 2.763448, 1.955473], [0.004482, 2.799242, 9.777367], [0.004482, 2.835036, 17.599261], [2.758982, 0.026845, 5.86642], [2.758982, 0.062639, 13.688314], [5.504518, 2.781345, 5.86642], [5.504518, 2.817139, 13.688314], [5.504518, 2.852933, 21.510208], [1.243878, 1.612198, 23.169955], [1.243878, 1.612198, 30.957956], [1.243878, 1.612198, 38.745957], [3.998378, 1.33917, 23.744463], [3.998378, 1.33917, 31.532464], [3.998378, 1.33917, 39.320465], [3.998378, 1.240736, 0.287254], [1.510622, 4.366697, 23.169955], [1.510622, 4.366697, 30.957956], [1.510622, 4.366697, 38.745957], [4.265122, 4.093669, 23.744463], [4.265122, 4.093669, 31.532464], [4.265122, 4.093669, 39.320465], [4.265122, 3.995236, 0.287254], [0.379071, 0.147565, 25.404209], [0.379071, 0.147565, 33.19221], [0.379071, 0.147565, 40.980211], [2.375429, 2.902064, 25.404209], [2.375429, 2.902065, 33.19221], [2.375429, 2.902065, 40.980211], [1.243878, 1.612198, 27.638463], [1.243878, 1.612198, 35.426464], [1.243878, 1.612198, 43.214465], [3.998378, 1.33917, 27.063956], [3.998378, 1.33917, 34.851957], [3.998378, 1.33917, 42.639958], [1.510622, 4.366697, 27.638463], [1.510622, 4.366697, 35.426464], [1.510622, 4.366697, 43.214465], [4.265122, 4.093669, 27.063956], [4.265122, 4.093669, 34.851957], [4.265122, 4.093669, 42.639958], [5.129929, 0.049303, 21.510209], [5.129929, 5.558303, 29.29821], [5.129929, 5.558303, 37.086211], [5.129929, 5.558303, 44.874212], [3.133571, 2.803802, 29.29821], [3.133571, 2.803802, 37.086211], [3.133571, 2.803802, 44.874212], [0.0, 0.098434, 23.457209], [0.0, 0.098434, 31.24521], [0.0, 0.098434, 39.033211], [2.7545, 2.852934, 23.457209], [2.7545, 2.852934, 31.24521], [2.7545, 2.852934, 39.033211], [2.7545, 2.7545, 0.0], [0.0, 0.098434, 27.351209], [0.0, 0.098434, 35.13921], [0.0, 0.098434, 42.927211], [2.7545, 2.852934, 27.351209], [2.7545, 2.852934, 35.13921], [2.7545, 2.852934, 42.927211], [2.785178, 5.489707, 25.404209], [2.785178, 5.489707, 33.19221], [2.785178, 5.489707, 40.980211], [5.478322, 2.735206, 25.404209], [5.478322, 2.735206, 33.19221], [5.478322, 2.735206, 40.980211], [2.723822, 0.216161, 21.510209], [2.723822, 0.216161, 29.29821], [2.723822, 0.216161, 37.086211], [2.723822, 0.216161, 44.874212], [0.030678, 2.97066, 29.29821], [0.030678, 2.97066, 37.086211], [0.030678, 2.97066, 44.874212]]}, "structure_after_relaxing_A": {"symbols": ["O", "O", "O", "O", "O", "O", "O", "O", "O", "O", "O", "O", "O", "O", "O", "O", "O", "O", "O", "O", "O", "O", "O", "O", "O", "O", "O", "O", "O", "O", "O", "O", "O", "Sb", "Sb", "Sb", "Sb", "Sb", "Sb", "Sb", "Sb", "Sb", "Sb", "Sb", "Ag", "Ag", "Ag", "Ag", "Ag", "Ag", "Ag", "Ag", "Ag", "Ag", "Ag", "O", "O", "O", "O", "O", "O", "O", "O", "O", "O", "O", "O", "O", "O", "O", "O", "O", "O", "O", "O", "O", "O", "O", "O", "O", "O", "O", "O", "O", "O", "O", "O", "O", "O", "O", "O", "O", "O", "O", "Ga", "Ga", "Ga", "Ga", "Ga", "Ga", "Ga", "Ga", "Ga", "Ga", "Ga", "Ga", "Ga", "La", "La", "La", "La", "La", "La", "La", "La", "La", "La", "La", "La", "La"], "cell": [[5.509, 0.0, 0.0], [0.0, 5.509, 0.0], [0.0, 0.098434, 46.821212]], "positions": [[1.260024, 1.54593, 46.44941], [1.151291, 1.638482, 7.526326], [1.146849, 1.67814, 15.377558], [3.905791, 1.187606, 8.117461], [3.910808, 1.229109, 15.951582], [1.47906, 4.32473, 46.438158], [1.603209, 4.392982, 7.526326], [1.598397, 4.424533, 15.327226], [4.357709, 3.942106, 8.117461], [4.353274, 3.981063, 15.92294], [0.469231, -0.011941, 2.001168], [0.417976, 0.044742, 9.777367], [0.418966, -0.002946, 17.590054], [2.320965, 2.744418, 1.979485], [2.336524, 2.799242, 9.777367], [2.34314, 2.904631, 17.593509], [1.586485, 1.18803, 4.245461], [1.603209, 1.205503, 12.028408], [1.654356, 1.208619, 19.784973], [4.356246, 1.608596, 3.594798], [4.357709, 1.656379, 11.437274], [4.377849, 1.698947, 19.163606], [1.165899, 3.950175, 4.249645], [1.151291, 3.960003, 12.028408], [1.226229, 4.056021, 19.952433], [3.930634, 4.370973, 3.589708], [3.905791, 4.410879, 11.437274], [3.855955, 4.512385, 19.385482], [5.071, 0.030004, 5.883604], [5.091024, 0.062639, 13.688314], [3.180317, 2.786617, 5.861558], [3.172476, 2.817139, 13.688314], [3.134971, 2.794022, 21.45036], [0.003424, -0.018992, 0.106628], [0.0, 0.035794, 7.821894], [-0.000573, 0.068504, 15.633172], [2.7545, 2.790294, 7.821894], [2.756774, 2.82827, 15.633174], [0.005169, 0.023124, 3.946106], [0.0, 0.053691, 11.732841], [0.007915, 0.095871, 19.530324], [2.74609, 2.7785, 3.891084], [2.7545, 2.808191, 11.732841], [2.778672, 2.829551, 19.530703], [2.806344, 0.047631, 1.922492], [2.750018, 0.044742, 9.777367], [2.760053, 0.069478, 17.577696], [-0.006671, 2.769724, 1.918592], [0.004482, 2.799242, 9.777367], [0.02262, 2.852401, 17.579915], [2.753589, 0.02401, 5.862945], [2.758982, 0.062639, 13.688314], [5.499374, 2.777213, 5.862849], [5.504518, 2.817139, 13.688314], [5.51969, 2.782141, 21.738294], [1.516798, 1.296835, 23.356939], [1.243878, 1.612198, 30.957956], [1.239328, 1.618702, 38.756788], [4.15262, 1.458417, 23.778746], [3.998378, 1.33917, 31.532464], [3.996725, 1.337077, 39.322922], [3.944307, 1.148602, 0.127164], [1.321287, 4.13105, 23.246782], [1.510622, 4.366697, 30.957956], [1.516894, 4.371552, 38.755835], [4.021448, 4.297245, 23.694934], [4.265122, 4.093669, 31.532464], [4.26775, 4.091244, 39.323073], [4.351635, 3.900855, 0.128183], [0.325382, 0.051861, 25.434891], [0.379071, 0.147565, 33.19221], [0.372216, 0.137534, 40.962982], [2.402834, 2.894962, 25.435341], [2.375429, 2.902065, 33.19221], [2.388455, 2.894439, 40.980741], [1.228261, 1.626166, 27.60952], [1.243878, 1.612198, 35.426464], [1.270945, 1.561979, 43.177944], [3.984949, 1.325145, 27.097889], [3.998378, 1.33917, 34.851957], [4.034426, 1.358315, 42.660245], [1.535165, 4.388821, 27.651739], [1.510622, 4.366697, 35.426464], [1.466785, 4.324765, 43.182248], [4.293414, 4.060553, 27.10341], [4.265122, 4.093669, 34.851957], [4.236234, 4.121587, 42.660486], [5.187516, 0.230147, 21.449496], [5.135441, 5.562933, 29.308553], [5.129929, 5.558303, 37.086211], [5.173879, 5.566607, 44.88755], [3.126418, 2.796365, 29.310416], [3.133571, 2.803802, 37.086211], [3.081974, 2.799289, 44.882353], [0.005189, 0.062082, 23.492809], [0.0, 0.098434, 31.24521], [-0.00174, 0.099658, 39.022748], [2.741386, 2.793393, 23.494995], [2.7545, 2.852934, 31.24521], [2.757379, 2.853881, 39.02943], [2.754819, 2.762326, 0.123841], [-0.011324, 0.101222, 27.362475], [0.0, 0.098434, 35.13921], [0.013335, 0.085468, 42.889571], [2.762788, 2.861062, 27.363789], [2.7545, 2.852934, 35.13921], [2.742799, 2.847689, 42.934802], [2.747101, 5.550664, 25.45205], [2.785178, 5.489707, 33.19221], [2.783145, 5.497784, 40.972802], [5.488871, 2.80481, 25.360311], [5.478322, 2.735206, 33.19221], [5.48573, 2.744633, 40.97433], [2.73798, -0.021207, 21.760333], [2.726008, 0.223043, 29.304125], [2.723822, 0.216161, 37.086211], [2.733879, 0.199664, 44.836271], [0.030221, 2.971711, 29.281296], [0.030678, 2.97066, 37.086211], [-0.010275, 2.92277, 44.83943]]}}, "run_times": ["r²SCAN relaxation of a strained layer in the DFT code, 2 runs (20 atoms): 42 to 63 s each on 16 vCPUs (AMD EPYC, Intel Xeon).", "r²SCAN bands and permittivity of a strained layer in the DFT code (20 atoms): 123 s on 16 vCPUs (AMD EPYC).", "r²SCAN, HSE06, dielectric-dependent hybrid and spin–orbit levels of a strained layer in the DFT code, 2 runs (20 atoms): 102 to 123 s each on 16 vCPUs (AMD EPYC).", "r²SCAN relaxation of a strained layer in the DFT code, 2 runs (20 atoms): 37 s each on 16 vCPUs (AMD EPYC).", "r²SCAN bands and permittivity of a strained layer in the DFT code (20 atoms): 237 s on 16 vCPUs (AMD EPYC).", "r²SCAN relaxation of the superlattice (120 atoms): 256 s on 16 vCPUs (AMD EPYC)."]}